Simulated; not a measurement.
{"title": "A matched pair for the selective deposition of Co: Co(CO)₃(NO), with SiMe₃(NMe₂) as the inhibitor, on Cu(111) and on SiO₂", "precursor": "Co(CO)₃(NO) [tricarbonyl(nitrosyl)cobalt]", "inhibitor": "SiMe₃(NMe₂) [(dimethylamino)trimethylsilane]", "co-reactant": "H₂ [hydrogen]", "series": ["Selective deposition: Co(CO)₃(NO) [tricarbonyl(nitrosyl)cobalt], after SiMe₃(NMe₂) [(dimethylamino)trimethylsilane], on two surfaces. The first is each member in turn, and the second is amorphous SiO₂ with 4.1 OH per nm²", "Selective deposition: each precursor, after SiMe₃(NMe₂) [(dimethylamino)trimethylsilane], on two surfaces. The first is bare Cu(111), and the second is amorphous SiO₂ with 4.1 OH per nm²"], "method": "Plane-wave PAW DFT, on periodic slabs. Learned potentials quenched any glass and proposed the poses and paths, and r²SCAN+rVV10 refined the lowest, so it gives the structures, bond lengths and charges. The other functionals' energies are single points on those structures, with hybrids only where the slab has a gap. A lower pose or path may exist, and only a few sorts of first reaction were searched. On a layer those were up to three sorts at what is left of the surface, and one attack on the inhibitor.", "known_errors": "Such calculations failed our test of whether they predict a measured selectivity. A kinetic rule, which we fixed beforehand, turned their energies into a call of growth on one surface, on the other, or with no selectivity. It was right for 22 of 50 published cases (44%), where always saying “no selectivity” is right for 25. Of the 25 selective cases it got 6 and had 3 backwards, and it called 9 of the other 25 selective. Where all the functionals agreed it was right for 19 of 38. On 24 further cases it got 11, as does that same guess. This tests the slabs, the energies and that rule together, and says nothing of any one energy's accuracy. The simpler comparisons of rates that are given here weren't tested themselves, and neither they nor the methods' agreement should be read as a forecast of whether or where a film grows. Each surface is one small, ideal patch, which is taken to stay as it is. A rate is that of the most reactive site that was found, however scarce, so a face with few such sites can seem as reactive as one with many. Steps, grain boundaries, dirt, later reactions, the precursor's decomposition in the gas and the growth of nuclei are left out, so a ratio of first steps' rates isn't a film's selectivity. This method's transition states missed our check against measurements: r²SCAN+rVV10 put 18 of 19, mostly of small molecules on silicon and metals, lower against the gas than experiments do, and was off by 0.38 eV on average (76% of their mean size, or 3.7 decades in a rate at 250 °C), and rev-vdW-DF2 by 0.30 eV (59%). A second check judged r²SCAN+rVV10's mean errors by pass marks that we fixed beforehand. Its measurements are mostly of small molecules, and its desorptions mostly of weakly bound ones, near 200 K. The 55 free-energy barriers to desorption from metals were 22% off, mostly too high, which passes, but is no better than guessing one value for all (rev-vdW-DF2 was 30% off, mostly too low, and misses). Without Au and Ag r²SCAN+rVV10's error is 32%, which would miss. The 31 on bare oxides and graphite were 18% off, which passes (rev-vdW-DF2 was 29% off, and misses). The 20 prefactors of desorption were 1.5 decades off, mostly too high, which only just passes, but is no better than guessing one value for all. The 16 free-energy barriers to a first reaction on metals were 26% off, mostly too low, which misses (rev-vdW-DF2 was 26% off, mostly too low, and misses). The 14 free-energy barriers to a layer's decomposition on metals were 51% off, mostly too high, which misses, and is no better than guessing one value for all (rev-vdW-DF2 was 50% off, and misses). The worst was four times too high, in a perfect layer that left its fragments no free site, and 3 more layers gave no value. The 10 chances that a precursor reacts at a collision were 4.2 decades off, too high in 8, which misses, and is no better than guessing one value for all (rev-vdW-DF2 was 4.0 decades off, too high in 8, and misses). About half of those references are our estimates from the dose that saturates a face, whereas the calculation is for its best site. The 12 chances that H₂ or CH₄ reacts at a collision with a metal were 1.6 decades off, too high in 12, which passes (rev-vdW-DF2 was 1.0 decades off, too high in 10, and passes). The 43 full layers' densities were 27% off, which misses. On metals the outcome was right for 42 of 43 molecules that react on heating, and 18 of 27 that leave whole, which misses. Another 5 of its slowest cases hadn't ended. No rate was checked for a precursor of Mo, Ru or Hf, on a native oxide, or for any precursor on a layer. The SiO₂ slab isn't in its lowest form. The values here count from the slab as it was prepared, unless they say otherwise.", "definitions": "Energies are electronic ones, in eV, with no zero-point term. A binding energy, a top and a reaction energy count from the surface and the molecule apart, and are negative where they lie lower. A reaction's top is its highest saddle, or what stands in for one, and its products may lie higher still. Its barrier is that top above the whole molecule's bound state, as it's given. No barrier was searched between that state and the gas or a path's start, so the desorption barrier is taken as the binding's size. A reaction's values are those of the site where its path was followed, and its product may lie lower at another. A table of the fastest reaction's rates takes each method's own fastest at each temperature. But on a layer each reaction's way in from the gas was followed too, and gives the top where it's the harder step. A layer's loss counts from the intact layer, with any co-reactant apart. It's that of one of the better-held molecules, so a weaker one may go sooner, and the last ones later. A method that has no value for it is given r²SCAN+rVV10's in the fates. Those and the uptakes are a freshly dosed layer's, before any co-reactant. A star marks what is bound to the surface, and ·H a molecule or ligand that has taken up a hydrogen.", "rates": {"about": "Rates are by transition-state theory, from each named method's energies on r²SCAN+rVV10's structures, with a value for each temperature. The spread is the range of the methods' logarithms. rev-vdW-DF2 and optB88-vdW are close kin, so their agreement shows little. Gases are ideal, with their translation, rigid rotation, symmetry number and spin. Calculated vibrations are r²SCAN+rVV10's harmonic ones, of the whole molecule and of the surface's light atoms that it engages. A small imaginary one counts as real, and any under 50 cm⁻¹ is raised to that. Vibrations from the clean face are r²SCAN+rVV10's harmonic ones for the same sort of state without the inhibitor, so they leave out any entropy that crowding takes. Estimated vibrations come from a rule of ours, which turns a gas's rigid motions into soft vibrations and is fitted to calculated ones, so their prefactors are only typical ones. On 919 calculated states, most of them outside that fit, it misses the free energy's thermal part by 12% on average (about 13-fold in a rate at 280 °C), and by far more with bulky ligands, so it's shifted to match a like calculated state where there is one. Every site is taken to cover 0.2 nm², to match the calculated one, to ignore its neighbours and to trap each molecule that strikes it while it's empty. Desorption follows from that by detailed balance. “At once” marks a constant over kT/h, about 10¹³ s⁻¹, where this theory fails and no spread is given. A reaction's rate is how fast an unreacted site is converted for good, if that were its only reaction. A product can fall back until its by-product leaves, or until a further step uses it up, which is assumed to take a second. Only the time that a site spends unreacted is counted, so a rate can exceed that step's. A layer's group that leaves as a molecule counts as lost only once it's in the gas. An H atom that splits off an arriving molecule on a metal is assumed not to return. The rate includes the wait for a molecule, so it can't exceed the collisions, and methods that all reach that limit may still differ on the barrier. Tunnelling, other conformers and a weakly bound molecule's free gliding are left out, so the spread isn't the whole error. These are single steps on an ideal face, and not rates of growth.", "celsius": [150, 250, 350], "pressures_Pa": {"precursor": 10, "inhibitor": 100, "co-reactant": 100}}, "surfaces": {"Cu(111)": {"is": "bare Cu(111)", "work_function_eV": {"r²SCAN+rVV10": 4.93}}, "SiO₂": {"is": "amorphous SiO₂ with 4.1 OH per nm²", "note": "This is one patch of 1.5 nm² of one glass, whose sites differ from each other and from other patches'. It has strained small rings, and hollows about 5 Å deep.", "slab's_band_edges_from_the_vacuum_eV": {"r²SCAN+rVV10": {"highest_filled": -8.15, "lowest_empty": -1.93}, "HSE06-D3(BJ)": {"highest_filled": -9.09, "lowest_empty": -1.75}}}}, "precursor_on_the_clean_surfaces": {"SiO₂": {"cell": "1.45 nm², 101 atoms before the gas, 1×1 k-points and 540 eV", "whole_molecule": {"held_by": "1 hydrogen bond between its O and the face's H", "shortest_distances_Å": {"its O to the face's H": 1.9}, "bader_charge_of_the_bound_molecule_e": 0.01, "binding_energy_eV": {"r²SCAN+rVV10": -0.7, "rev-vdW-DF2": -0.58, "optB88-vdW": -0.87, "HSE06-D3(BJ)": -0.76, "ωB97M-V": -0.69, "spread": "0.29 eV (41%)"}, "vibrations": "calculated", "desorption": {"log10_prefactor_per_second_at_250_C": 17.6, "log10_rate_constant_per_second": {"r²SCAN+rVV10": [10.5, 11.9, 12.8], "rev-vdW-DF2": [12.0, "at once", "at once"], "optB88-vdW": [8.6, 10.3, 11.5], "HSE06-D3(BJ)": [9.9, 11.4, 12.4], "ωB97M-V": [10.6, 12.0, 12.9], "spread": [3.4, null, null]}}}, "fastest_reaction_by_r²SCAN+rVV10_at_250_C": {"equation": "Co(CO)₃(NO) → Co(CO)₂(NO)* + CO", "sort": "loss of its CO to the gas", "lengths_at_its_top_Å": {"Co–C, parting": 2.87, "Co–O, forming": 2.42}, "reaction_energy_with_the_by_product_in_the_gas_eV": {"r²SCAN+rVV10": 0.9, "rev-vdW-DF2": 0.9, "optB88-vdW": 0.66, "HSE06-D3(BJ)": 0.65, "ωB97M-V": 0.47, "spread": "0.43 eV (48%)"}, "desorption_barrier_of_the_by_product_eV": {"r²SCAN+rVV10": 0.12, "rev-vdW-DF2": 0.09, "optB88-vdW": 0.14, "HSE06-D3(BJ)": 0.12, "ωB97M-V": 0.12, "spread": "0.05 eV (42%)"}, "vibrations": "calculated", "log10_prefactor_per_second_at_250_C": 14.4}}}, "inhibitor_on_the_clean_surfaces": {"Cu(111)": {"cell": "0.88 nm², 64 atoms before the gas, 4×4 k-points and 510 eV", "whole_molecule": {"held_by": "no bond or hydrogen bond, going by distances", "shortest_distances_Å": {"its N to the face's Cu": 2.36}, "its_most_stretched_bond": "Si–N, by 4%", "bader_charge_of_the_bound_molecule_e": 0.0, "binding_energy_eV": {"r²SCAN+rVV10": -0.93, "rev-vdW-DF2": -0.66, "optB88-vdW": -0.81, "spread": "0.27 eV (29%)"}, "vibrations": "calculated", "desorption": {"log10_prefactor_per_second_at_250_C": 18.0, "log10_rate_constant_per_second": {"r²SCAN+rVV10": [7.8, 9.7, 11.0], "rev-vdW-DF2": [11.0, 12.4, "at once"], "optB88-vdW": [9.2, 10.9, 12.0], "spread": [3.2, 2.7, null]}}}, "fastest_reaction_by_r²SCAN+rVV10_at_250_C": {"equation": "SiMe₃(NMe₂) → C₅H₁₄NSi* + H*, by C–H scission", "doubts": ["Some of these results are doubtful; see the notes after them."], "sort": "scission of one of its C–H bonds", "lengths_at_its_top_Å": {"C–H, parting": 2.1}, "bader_charge_of_the_gas's_atoms_at_its_end_e": -0.26, "reaction_energy_eV": {"r²SCAN+rVV10": -0.37, "rev-vdW-DF2": -0.09, "optB88-vdW": -0.17, "spread": "0.28 eV (76%)"}, "vibrations": "calculated", "log10_prefactor_per_second_at_250_C": 13.2, "notes_on_the_results": {"doubts": ["By r²SCAN+rVV10 at 250 °C its H could return within a second, so its rate holds only if that H is carried off."]}}, "other_reactions": [{"equation": "SiMe₃(NMe₂) → SiMe₃* + NMe₂*", "r²SCAN+rVV10": {"reaction_energy_eV": -0.45}}]}, "SiO₂": {"cell": "1.45 nm², 101 atoms before the gas, 1×1 k-points and 540 eV", "whole_molecule": {"held_by": "1 hydrogen bond between its N and the face's H", "shortest_distances_Å": {"its N to the face's H": 1.61}, "its_most_stretched_bond": "Si–N, by 3%", "bader_charge_of_the_bound_molecule_e": 0.12, "binding_energy_eV": {"r²SCAN+rVV10": -1.08, "rev-vdW-DF2": -1.06, "optB88-vdW": -1.3, "HSE06-D3(BJ)": -1.18, "ωB97M-V": -1.06, "spread": "0.24 eV (22%)"}, "vibrations": "calculated", "desorption": {"log10_prefactor_per_second_at_250_C": 18.4, "log10_rate_constant_per_second": {"r²SCAN+rVV10": [6.5, 8.8, 10.3], "rev-vdW-DF2": [6.8, 9.0, 10.5], "optB88-vdW": [4.0, 6.7, 8.6], "HSE06-D3(BJ)": [5.4, 7.9, 9.6], "ωB97M-V": [6.9, 9.1, 10.6], "spread": [2.9, 2.4, 2.0]}}}, "fastest_reaction_by_r²SCAN+rVV10_at_250_C": {"equation": "O–H* + SiMe₃(NMe₂) → O–SiMe₃* + HNMe₂", "doubts": ["Some of these results are doubtful; see the notes after them."], "sort": "exchange of its NMe₂ with the face's O–H", "lengths_at_its_top_Å": {"O–H, parting": 2.16, "H–N, forming": 1.02, "Si–O, forming": 1.93}, "reaction_energy_with_the_by_product_in_the_gas_eV": {"r²SCAN+rVV10": -0.99, "rev-vdW-DF2": -0.92, "optB88-vdW": -1.02, "HSE06-D3(BJ)": -1.01, "ωB97M-V": -1.0, "spread": "0.10 eV (10%)"}, "desorption_barrier_of_the_by_product_eV": {"r²SCAN+rVV10": 0.51, "rev-vdW-DF2": 0.47, "optB88-vdW": 0.66, "HSE06-D3(BJ)": 0.54, "ωB97M-V": 0.54, "spread": "0.19 eV (37%)"}, "vibrations": "calculated", "log10_prefactor_per_second_at_250_C": 12.1, "notes_on_the_results": {"doubts": ["An approximate top stands in for its transition state, so its rate is rough.", "Its top is a saddle that a separate search of ours found, and wasn't converged again here."]}}}}, "inhibitor_layers": {"Cu(111)": {"form": "a layer of SiC₅H₁₄N from SiMe₃(NMe₂), held by C–Cu bonds (SiMe₃(NMe₂) → SiC₅H₁₄N* + ½ H₂)", "height_Å": 6.2, "bonds_to_the_face": {"C–Cu": {"for_each_molecule": 1.5, "mean_Å": 2.17}, "N–Cu": {"for_each_molecule": 0.2, "mean_Å": 2.19}}, "share_of_the_face_hidden_from_above": 0.98, "widest_opening_from_above_Å": 0.5, "widest_opening_with_one_missing_Å": 5.2, "energy_of_adding_the_first_eV": {"r²SCAN+rVV10": -0.1, "rev-vdW-DF2": 0.21, "optB88-vdW": 0.15, "spread": "0.31 eV (310%)"}, "notes_on_the_results": {"doubts": ["By r²SCAN+rVV10 this form wouldn't be taken up in 100 s at 100 Pa and then stay for a second, between 100 and 300 °C, so the layer may not form.", "At 200 °C, with the inhibitor at 100 Pa and what it gives off at 0.1 Pa, this layer's free energy is about 2.2 eV a cell above that of the clean face, by r²SCAN+rVV10 and a lone molecule's thermal terms. So it would fill only with more of the inhibitor, or less of that gas."]}}, "SiO₂": {"form": "a layer of SiC₃H₉ from SiMe₃(NMe₂), held by Si–O bonds, in place of some of the face's H (SiMe₃(NMe₂) + H* → SiC₃H₉* + C₂H₇N)", "molecules_in_the_cell": 4, "molecules_per_nm2": 2.8, "height_Å": 3.1, "bonds_to_the_face": {"Si–O": {"for_each_molecule": 1.0, "mean_Å": 1.67}}, "share_of_the_face_hidden_from_above": 0.79, "widest_opening_from_above_Å": 3.2, "widest_opening_with_one_missing_Å": 5.1, "face's_protons_left_in_the_cell": {"O–H": 2}, "energy_of_adding_the_first_eV": {"r²SCAN+rVV10": -1.06, "rev-vdW-DF2": -0.97, "optB88-vdW": -1.11, "HSE06-D3(BJ)": -1.12, "ωB97M-V": -1.06, "spread": "0.15 eV (14%)"}, "loss_by_heat": {"equation": "C₃H₉OSi* + H* → C₃H₁₀OSi", "doubts": ["Some of these results are doubtful; see the notes after them."], "reaction_energy_with_the_by_product_in_the_gas_eV": {"r²SCAN+rVV10": 2.16, "rev-vdW-DF2": 1.95, "optB88-vdW": 2.21, "HSE06-D3(BJ)": 2.31, "ωB97M-V": 2.17, "spread": "0.36 eV (17%)"}, "vibrations": "calculated and estimated", "log10_rate_per_molecule_per_second": {"r²SCAN+rVV10": [-5.6, -1.4, 1.1], "rev-vdW-DF2": [-3.7, -0.4, 1.9], "optB88-vdW": [-6.0, -1.5, 1.2], "HSE06-D3(BJ)": [-7.2, -2.5, 0.2], "ωB97M-V": [-5.7, -1.7, 0.8], "spread": [3.5, 2.1, 1.7]}, "notes_on_the_results": {"doubts": ["Its top has no imaginary vibration among the atoms that were moved, so it's very flat, or needs more of the face to move.", "A path with a saddle 0.28 eV lower was passed over, for its poorer product or its other stages.", "The step C₃H₉OSi* + H* → C₃H₁₀OSi uses up a cell's 2 remaining acidic H, so by itself it can take at most 2 of its 4 molecules, and only thins the layer.", "The layer is crowded, in that its weakest molecule gains 0.4 eV less than a lone one in r²SCAN+rVV10. Any one molecule's loss can relieve that, so a fast loss may only thin the layer."]}}, "loss_by_H₂": {"equation": "C₃H₉Si* + H₂ → C₃H₁₀Si + H*", "doubts": ["Some of these results are doubtful; see the notes after them."], "reaction_energy_with_the_by_product_in_the_gas_eV": {"rev-vdW-DF2": 1.13, "optB88-vdW": 1.4, "HSE06-D3(BJ)": 1.21, "ωB97M-V": 1.29}, "vibrations": "calculated", "log10_rate_per_molecule_per_second": {"rev-vdW-DF2": [-24.9, -19.4, -15.7], "optB88-vdW": [-25.6, -20.0, -16.1], "HSE06-D3(BJ)": [-25.7, -16.2], "ωB97M-V": [-27.4, -21.4, -17.4]}, "notes_on_the_results": {"doubts": ["The layer is crowded, in that its weakest molecule gains 0.4 eV less than a lone one in r²SCAN+rVV10. Any one molecule's loss can relieve that, so a fast loss may only thin the layer."]}}}}, "precursor_on_a_full_layer": {"Cu(111)": "It wasn't calculated, since this layer isn't shown to stay at any of these temperatures, by any of the methods.", "SiO₂": {"note": "These take the layer as given, though r²SCAN+rVV10 doesn't show it to stay at 350 °C.", "cell": "1.45 nm², with 149 atoms in the slab and its layer, 1×1 k-points and a cutoff of 540 eV", "not_searched": ["No attack on the inhibitor was searched, since none of the usual sorts suits it and this precursor."], "whole_molecule": {"held_by": "no bond or hydrogen bond, going by distances", "shortest_distances_Å": {"its O to the face's Si": 3.44}, "height_of_its_Co_above_the_undisturbed_layer's_highest_heavy_atom_Å": 0.5, "bader_charge_of_the_bound_molecule_e": -0.02, "binding_energy_eV": {"r²SCAN+rVV10": -0.47, "rev-vdW-DF2": -0.37, "optB88-vdW": -0.64, "HSE06-D3(BJ)": -0.48, "ωB97M-V": -0.53, "spread": "0.27 eV (57%)"}, "vibrations": "estimated", "desorption": {"log10_rate_constant_per_second": {"r²SCAN+rVV10": [12.4, "at once", "at once"], "rev-vdW-DF2": ["at once", "at once", "at once"], "optB88-vdW": [10.5, 11.7, 12.5], "HSE06-D3(BJ)": [12.4, "at once", "at once"], "ωB97M-V": [11.7, 12.7, "at once"]}}}, "fastest_reaction_by_r²SCAN+rVV10_at_250_C": {"equation": "Co(CO)₃(NO) → Co(CO)₂(NO)* + CO", "sort": "loss of its CO to the gas", "lengths_at_its_top_Å": {"Co–C, parting": 3.52, "Co–O, forming": 2.74}, "reaction_energy_with_the_by_product_in_the_gas_eV": {"r²SCAN+rVV10": 1.3, "rev-vdW-DF2": 1.38, "optB88-vdW": 1.05, "HSE06-D3(BJ)": 1.09, "ωB97M-V": 0.74, "spread": "0.64 eV (49%)"}, "desorption_barrier_of_the_by_product_eV": {"r²SCAN+rVV10": 0.12, "rev-vdW-DF2": 0.1, "optB88-vdW": 0.16, "HSE06-D3(BJ)": 0.13, "ωB97M-V": 0.14, "spread": "0.06 eV (50%)"}, "vibrations": "from the clean face and estimated", "log10_prefactor_per_second_at_250_C": 13.6}}}, "precursor_on_a_layer_with_one_molecule_missing": {"Cu(111)": "It wasn't calculated, since this layer isn't shown to stay at any of these temperatures, by any of the methods.", "SiO₂": {"note": "These take the layer as given, though r²SCAN+rVV10 doesn't show it to stay at 350 °C.", "cell": "1.45 nm², with 137 atoms in the slab and its layer, 1×1 k-points and a cutoff of 540 eV", "not_searched": ["No attack on the inhibitor was searched, since none of the usual sorts suits it and this precursor."], "whole_molecule": {"held_by": "hydrogen bonding of its O to the face's H", "shortest_distances_Å": {"its O to the face's H": 2.28}, "height_of_its_Co_above_the_undisturbed_layer's_highest_heavy_atom_Å": -0.1, "bader_charge_of_the_bound_molecule_e": -0.01, "binding_energy_eV": {"r²SCAN+rVV10": -0.61, "rev-vdW-DF2": -0.45, "optB88-vdW": -0.73, "HSE06-D3(BJ)": -0.55, "ωB97M-V": -0.62, "spread": "0.28 eV (46%)"}, "vibrations": "estimated", "desorption": {"log10_prefactor_per_second_at_250_C": 16.8, "log10_rate_constant_per_second": {"r²SCAN+rVV10": [10.8, 12.0, 12.7], "rev-vdW-DF2": [12.7, "at once", "at once"], "optB88-vdW": [9.4, 10.8, 11.8], "HSE06-D3(BJ)": [11.5, 12.5, "at once"], "ωB97M-V": [10.7, 11.9, 12.6], "spread": [3.3, null, null]}}}}}, "comparison": {"about": "These are calculated steps on ideal slabs, and no forecast of whether or where a film grows, even where the methods agree. A rule that we built on such steps called 22 of 50 published cases of selective deposition rightly (44%), where always saying “no selectivity” gets 25. What follows comes from the same states as the rates above. The precursor's uptake is how often an empty site gains it for at least a second. Where the bound molecule stays that long, every collision is assumed to count, less any that a calculated saddle before that state turns back. Otherwise it's the collisions times the chance of its likeliest reaction that leaves its central atom there. It has a range where a product can fall back or carry that atom off, or where the whole molecule, if it ignored its neighbours, would fill most sites but leaves within a second, as the further step that uses that state up takes a second or no time. Where r²SCAN+rVV10 has a by-product leave within that second, its calculated exit is the further step, and gives no range. By our own criterion the inhibitor stays where a lone molecule takes the layer's form within 100 s at 100 Pa, and then can't return to the gas within a second. A form that loses an H to a metal, or an acidic one to a bare metallic nitride's N or a metal's adsorbed O (whose hop to the metal is assumed), stays instead unless it's over 0.2 eV uphill in free energy, with that H adsorbed or gone as H₂ at 0.1 Pa, and always where we lack the H's energy. The layer is then taken to be complete, unless heat removes one of its molecules, or takes one over the top of a scission on a metal (other than a β hydrogen's), within a second, which may only thin it, and the precursor then has no rate. Nor has it where a form that wouldn't last crosses such a top, or loses one of two fragments other than H, sooner than it returns to the gas. Otherwise, where no form stays the surface is taken to be clean, though a few molecules may still break there, and where only another form does, whose layer wasn't calculated, the precursor has no rate. A layer is full by our own cut-off on what a further molecule gains, and a missing molecule's site is as it was before the inhibitor came. Further bonds, cross-links and reactions of a molecule's leftover ligands are left out, and only a few sorts of loss were searched. A form that has given off a by-product is assumed not to return, though on a hydroxylated oxide it might, by taking a neighbouring OH's proton.", "the_inhibitor's_fate": {"Cu(111)": {"r²SCAN+rVV10": ["doesn't stay", "doesn't stay", "doesn't stay"], "rev-vdW-DF2": ["doesn't stay", "doesn't stay", "doesn't stay"], "optB88-vdW": ["doesn't stay", "doesn't stay", "doesn't stay"]}, "SiO₂": {"r²SCAN+rVV10": ["stays", "stays", "is thinned by heat"], "rev-vdW-DF2": ["stays", "stays", "is thinned by heat"], "optB88-vdW": ["stays", "stays", "is thinned by heat"], "HSE06-D3(BJ)": ["stays", "stays", "is thinned by heat"], "ωB97M-V": ["stays", "stays", "is thinned by heat"]}}, "log10_of_the_precursor's_uptake_on_Cu(111)_over_that_on_SiO₂": {"without the inhibitor": {"r²SCAN+rVV10": [14.7, "11.2 to 12.6", "8.7 to 11.0"], "rev-vdW-DF2": ["11.2 to 14.9", "6.4 to 12.0", "3.2 to 10.0"], "optB88-vdW": ["7.3 to 10.7", "3.3 to 8.8", "0.5 to 7.2"], "spread": [7.4, 7.9, 8.2]}}, "at_250_C": {"the inhibitor": "By r²SCAN+rVV10, on Cu(111) the inhibitor doesn't stay, and on SiO₂ it stays. On SiO₂ the inhibitor's own barrier is rough, as its top is no saddle. On SiO₂ heat removes a better-held molecule of the layer in very roughly 10^1 s (C₃H₉OSi* + H* → C₃H₁₀OSi, +2.2 eV), but that uses up the acidic H, and so only thins it. What that leaves can differ from the calculated gap. On SiO₂ one more molecule would still lower the free energy, by about 0.5 eV. On SiO₂ our full layer is denser than most measured trimethylsilyl layers on silica, so a real one may block far less.", "without the inhibitor": "By r²SCAN+rVV10, on Cu(111) the precursor is taken up by reacting (Co(CO)₃(NO) → O* + C₃CoNO₃*), at about 10^3 s⁻¹, or at about 10^4 s⁻¹ if the product of another path (Co(CO)₃(NO) → Co(CO)₂(NO)* + CO*), which can fall back, is used up at once. On SiO₂ the precursor is taken up by reacting (Co(CO)₃(NO) → Co(CO)₂(NO)* + CO), at about 10^-8 s⁻¹. Its calculated uptake is at least tenfold faster on Cu(111) by all 3 methods."}}}